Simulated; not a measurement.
{"material": "amorphous As₁₆S₈₄", "nominal_atomic_percent": {"As": 16.0, "S": 84.0}, "how_its_cells_were_made": "A learned potential (a NEP) cooled 6 melts of about 100 atoms (starting temperature 1200 K) at 0.7 K/ps, under 0.3 GPa, and another, PET-MAD, annealed them. VASP, in r²SCAN+rVV10 without spin, then relaxed each glass's atoms and volume at 0 K. The melts were cooled under a load, which was chosen to bring six trial glasses near their measured densities. So fast a quench leaves more disorder than a real glass has, and the composition may really crystallise or unmix.", "cells": 6, "density": {"method": "The volume that VASP's r²SCAN+rVV10 gave after the learned potential's quench.", "known_error": "It was about 4% under the measured density in 32 chalcogenide glasses and films.", "g_per_cm3": 2.37}, "thermal_conductivity": {"method": "Calculated by the harmonic theory of Allen and Feldman, in r²SCAN+rVV10 without spin, by our plane-wave PAW DFT code. That relaxed each cell's atoms again at its volume, to 0.003 eV/Å, and found its force constants by perturbation theory, at 300 eV and Γ. They were interpolated to 4×4×4 wavevectors, with the long-ranged forces of the Born charges. A mode's diffusivity sums its couplings to the others by the heat flux, and we gave that sum's delta function a Gaussian's standard deviation of 0.6 to 0.63 meV, which is four spacings of the lower half of the modes. The modes have Bose–Einstein statistics, and the structure is frozen at every temperature. Anharmonicity, the long free paths of sound waves, any electrons' heat and a film's interfaces are left out.", "known_error": "It usually reads low, and it failed its check on changes. For about 35 chalcogenide glasses and films at room temperature, it gave a median of about 0.75 of the measured value, and 0.6 to 1.15 for eight in ten. Most bulk selenides read about 0.7, as did Ge₂Sb₂Te₅, the best-measured film, while one laboratory's films and two Te-rich glasses mostly read high. It followed the changes among bulk Ge–Ga–Se glasses, but among like tellurides it did worse than assuming none. Other temperatures are unchecked, and many such glasses soften or crystallise below 600 K.", "numerical_tests": "In tests on about ten chalcogenide cells, another k-point moved the value at 300 K by up to 4%, and the recommended 500 eV by about 1% at most. Leaving out the Born charges' forces lowered it by 2 to 6%. VASP's force constants, with our own sum, gave 7% more in one cell. Twice the atoms moved GeSe₂'s by −1 ± 3%.", "cautions": ["Some of these results are doubtful; see the notes after them."], "at_300_k_w_per_m_k": 0.161, "its_standard_error_over_the_cells": 0.004, "by_cell_at_300_k_w_per_m_k": {"1": 0.166, "2": 0.169, "3": 0.172, "4": 0.153, "5": 0.153, "6": 0.154}, "thermal_diffusivity_at_300_k_mm2_per_s": 0.12, "by_temperature_w_per_m_k": {"100 K": 0.142, "150 K": 0.153, "200 K": 0.157, "250 K": 0.16, "300 K": 0.161, "400 K": 0.163, "500 K": 0.163, "600 K": 0.164}, "notes_on_the_results": {"cautions": ["In cells 3, 4 and 5, some interpolated modes away from Γ are imaginary, and are left out."]}}, "minimum_thermal_conductivity": {"method": "Cahill and Pohl's formula, for comparison, with the speeds of sound from Voigt's averages of VASP's r²SCAN+rVV10 elastic constants. For those a learned potential proposed how the ions follow a strain.", "known_error": "It reads high. For about 35 chalcogenides, the value at 300 K was a median 1.3 times the measured one, and 1.1 to 2.1 for eight in ten. Such cells' Young's moduli average about 14% under the measured ones, so the speeds are probably a little low.", "longitudinal_and_transverse_speeds_km_per_s": [2.34, 1.24], "at_300_k_w_per_m_k": 0.29, "at_high_temperature_w_per_m_k": 0.3}, "thermodynamics": {"method": "Our harmonic sums over the same r²SCAN+rVV10 modes of our DFT code, at constant volume.", "known_error": "They weren't checked against measurements. They leave out anharmonicity, expansion, the glass transition and the configurational entropy.", "heat_capacity_j_per_g_k": {"100 K": 0.341, "150 K": 0.437, "200 K": 0.5, "250 K": 0.54, "300 K": 0.566, "400 K": 0.595, "500 K": 0.61, "600 K": 0.619}, "vibrational_entropy_at_300_k_j_per_k_and_mole_of_atoms": 33.3, "zero_point_energy_mev_per_atom": 41.1}, "vibrations": {"method": "Our sums over the same harmonic r²SCAN+rVV10 modes and Allen–Feldman diffusivities of our DFT code, with the cells pooled. A participation ratio is 1 where all atoms share a mode's energy equally.", "known_error": "They weren't checked against measurements. In four cells of various glasses, VASP's wavenumbers agreed within about 5 cm⁻¹ (root mean square). So small a cell describes the lowest band poorly, and overstates a localised mode's participation ratio.", "columns": ["per cent of the modes", "their mean diffusivity in mm²/s", "per cent of the conductivity at 300 K", "their mean participation ratio at Γ", "per cent of the infrared intensity at Γ, by the Born charges of every cell"], "by_wavenumber_per_cm": {"0 to 50": [12.5, 0.356, 41.7, 0.48, 0.4], "50 to 100": [18.1, 0.199, 33.5, 0.46, 1.7], "100 to 150": [12.3, 0.113, 12.7, 0.35, 3.2], "150 to 200": [10.0, 0.077, 6.8, 0.27, 5.5], "200 to 250": [8.7, 0.028, 2.1, 0.14, 4.8], "250 to 300": [3.7, 0.007, 0.2, 0.06, 12.0], "300 to 350": [8.4, 0.023, 1.5, 0.08, 43.6], "350 to 400": [9.1, 0.015, 1.0, 0.09, 15.8], "400 to 450": [5.2, 0.004, 0.1, 0.05, 5.0], "450 to 500": [10.1, 0.005, 0.3, 0.05, 6.8], "500 to 550": [1.8, 0.001, 0.0, 0.03, 1.2], "550 to 600": [0.1, 0.0, 0.0, 0.02, 0.1]}}, "dielectric_response": {"method": "Perturbation theory in r²SCAN+rVV10 by our DFT code, on one shifted k-point, with the ions' part from the harmonic modes at Γ. One soft mode can dominate that part in a cell, so these are medians over every cell.", "known_error": "These weren't checked against measurements, and defect levels in a quenched cell's gap can inflate them. In 99 chalcogenide cells the electronic constant was a median 6% above that of a method in VASP, and the static one 9%.", "electronic_dielectric_constant": 4.94, "static_dielectric_constant": 5.82, "mean_born_charges_e": {"As": 1.67, "S": -0.32}}, "run_times": ["r²SCAN+rVV10 relaxation, perturbation theory with a field and Allen–Feldman sums in our DFT code, 6 runs (100 atoms): 465 to 716 s each on 16 vCPUs (AMD EPYC)."]}